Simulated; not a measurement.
{"formula": "YSc3Fe", "space_group": "Pm-3m", "property": "electric field gradients and quadrupole couplings", "method": {"name": "r²SCAN", "program": "dft", "known_error": "In our tests on 74 crystals, none a known magnet or with a U, 83 quadrupole couplings lay typically 10% from the measured ones, but small ones can be far off, and in four salts with nearly degenerate d orbitals Fe's Mössbauer splittings were mostly 1.6 to 3 times too large."}, "notes": ["The gradients are for atoms at rest. Vzz is the tensor's principal value of largest size. A coupling is the size of eQVzz/h, for the isotope's tabulated quadrupole moment Q (Stone, IAEA, INDC(NDS)-0833, 2021).", "The gradients are those of the magnetic state, whose order, uneven filling of the orbitals or slight distortion can give a site a gradient or an asymmetry that the structure's symmetry forbids. Where it makes a site's atoms differ, the largest is given. An NQR line leaves out the hyperfine field of that order, which would split it.", "The remaining notes are on the crystal's structure and ground state.", "r²SCAN puts the magnetic metals Cr, Fe and Co too low in energy beside many of their compounds, so one that has been made can seem unstable, most of all where that element is among its competing phases.", "r²SCAN can give a metal moments that are too large, or that the real one lacks, and can choose the wrong order."], "values": {"sites": {"Y": {"Vzz_1e21_V_per_m2": 0.0}, "Sc": {"Vzz_1e21_V_per_m2": -4.68, "asymmetry": 0.0, "Vzz_axis": "along ⟨100⟩ (towards a neighbouring Fe)", "isotope": "45Sc", "quadrupole_coupling_size_MHz": 24.9, "highest_NQR_line_MHz": 5.33}, "Fe": {"Vzz_1e21_V_per_m2": 0.0}}}, "structure": {"cell": {"a": 4.942}, "sites": [["Y", "1a", 0, 0, 0], ["Sc", "3c", 0, 0.5, 0.5], ["Fe", "1b", 0.5, 0.5, 0.5]], "relaxed_in": "r²SCAN", "starting_structure": "a calculated one from the Alexandria database"}, "ground_state": {"method": "r²SCAN", "program": "dft", "energy_above_hull_meV_per_atom": 168, "magnetic_order": "ferrimagnetic"}, "notes_on_the_results": {"notes": ["Among the atoms of Sc, Vzz lies along 3 different directions."]}, "run_times": {"this_property": ["r²SCAN single point with electric field gradients, 2 runs (5 atoms, spin-polarised): 55 s (3,456 k-points) and 85 s (1,458 k-points) on 4 vCPUs."]}}